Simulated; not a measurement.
{"formula": "Ni2Co3O8", "space_group": "C2/m", "property": "magnetic ground state among collinear orders", "method": {"name": "r²SCAN", "program": "dft", "known_error": "On oxides and halides that come out as metals without a U in our tests, it told rightly whether a magnet has a net moment or is an antiferromagnet in 25 of 44, and gave moments to 32 of 38 that have no magnetic order. Its competing phases and elements may have used any of our builds. Put on one zero, their energies agreed within 0.13 meV per atom in nine of ten, but about one magnetic run in fifty ended in another state."}, "notes": ["The moments are spins alone, and a site's is that within a sphere whose radius is about 0.4 of its atom's shortest bond.", "A label such as Co2 counts that element's sites, in the structure's order.", "Plain r²SCAN's moments in the antiferromagnetic metals that we tested were about right where the measured ones are large, but 1 to 2 μB too high where those are about 2 μB or less. Plain r²SCAN also gives moments, small or large, to many metals that have no magnetic order.", "Without a U, r²SCAN can turn an insulating oxide or halide with moments into a metal."], "caution": "Some of these results are doubtful; see the notes after them.", "values": {"magnetic_order": "antiferromagnetic", "kind_of_order_is_decided_in_this_method": true, "net_moment_μB_per_formula_unit": 0.0, "site_moments_μB": {"Ni": [1.41, -1.41], "Co2": [0.57, -0.57], "O2": [0.37, -0.37], "O3": [0.04, -0.04]}, "list_of_orders": [{"order": "the ground state's order (spins opposed in none of the Co2–Co2 pairs at 2.80 Å, none of the Ni–Ni pairs at 2.92 Å, none of the Co2–Ni pairs at 3.33 Å, all at 3.41 Å and all of the Ni–Ni pairs at 4.78 Å)", "energy_meV_per_magnetic_atom": -8.7}, {"order": "parallel spins", "energy_meV_per_magnetic_atom": 0}, {"order": "spins opposed in all of the Co2–Co2 pairs at 2.80 Å, half of the Ni–Ni pairs at 2.92 Å, none of the Co2–Ni pairs at 3.33 Å, all at 3.41 Å and all of the Ni–Ni pairs at 4.78 Å", "energy_meV_per_magnetic_atom": 2.2}]}, "structure": {"cell": {"a": 9.077, "b": 5.565, "c": 4.782, "beta": 96.79}, "sites": [["Ni", "4i", 0.2858, 0, 0.9425], ["Co", "2a", 0, 0, 0], ["Co", "4h", 0, 0.2523, 0.5], ["O", "4i", 0.1052, 0, 0.3551], ["O", "4i", 0.3993, 0, 0.6381], ["O", "8j", 0.1227, 0.2293, 0.8478]], "relaxed_in": "r²SCAN", "starting_structure": "a calculated one from the Alexandria database"}, "ground_state": {"method": "r²SCAN", "program": "dft", "energy_above_hull_meV_per_atom": 27}, "notes_on_the_results": {"notes": ["By their coarse meshes of k-points, the list's energies can be several meV off.", "Spins are parallel out to 3.34 Å, and opposed in all of the Co2–Ni pairs at 3.40 Å and in all at 3.45 Å.", "This is the lowest state found from 25 collinear starts. The list's distances and energies, per magnetic atom, are from rougher runs with fewer k-points, on the structure relaxed from parallel spins. With the two compared states relaxed and with the full k-points, this state lies 10.2 meV per magnetic atom below parallel spins. The list leaves out further states, from +13.6 up. The atoms that count as magnetic here are all of the Ni and 2/3 of the Co."]}}